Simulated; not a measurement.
{"formula": "GdBiO3", "space_group": "R-3", "property": "shifts of the vibrations at Γ with pressure", "method": {"name": "harmonic modes at Γ, from force constants by displacements in r²SCAN, in cells with 2% less and more volume, with the shape and atoms relaxed, in the same magnetic order", "program": "The DFT code, with our own scripts for the modes and their slopes", "known_error": "We haven't tested a magnet's slopes against measurement, but in 14 insulators without moments, half of 62 measured slopes, all under 10 cm⁻¹ per GPa, were met within 0.4."}, "notes": ["A Grüneisen parameter is −d ln ν/d ln V, and a slope is that times the frequency over the bulk modulus, both at zero pressure and 0 K.", "In our tests, two codes' Grüneisen parameters differed by up to 0.15 for lines above 170 cm⁻¹, and mostly by up to 0.4 for those from 90 to 150, and none under 90 was compared. For a line near 90 cm⁻¹ that pressure softens fast, they were −5.9 and −4.4.", "Polar modes are taken at their transverse frequencies.", "The vibrations are calculated without spin–orbit coupling, which can shift them with such heavy atoms.", "The remaining notes are on the crystal's structure and ground state.", "With spin–orbit coupling a gap in r²SCAN is usually too narrow, so it needn't be nearer the real one than the gap without.", "r²SCAN can choose the wrong magnetic order, or give one to a crystal that really has none."], "structure": {"cell": {"a": 6.103, "c": 14.778}, "sites": [["Gd", "6c", 0, 0, 0.1365], ["Bi", "6c", 0, 0, 0.3562], ["O", "18f", 0.0405, 0.2867, 0.7454]], "relaxed_in": "r²SCAN", "starting_structure": "a calculated one from the Alexandria database"}, "values": {"highest_mode_slope_cm-1_per_GPa": 1.4, "highest_mode_gruneisen_parameter": 0.16, "least_gruneisen_parameter_of_modes_from_50_cm-1": 0.05, "modes": [{"frequency_cm-1": 102, "symmetry": "Eu", "allowed_in": "infrared", "gruneisen_parameter": 1.4, "slope_cm-1_per_GPa": 2.1, "kinetic_energy_and_motion": "Bi 48%, Gd 42%"}, {"frequency_cm-1": 104, "symmetry": "Eg", "allowed_in": "Raman", "gruneisen_parameter": 1.6, "slope_cm-1_per_GPa": 2.5, "kinetic_energy_and_motion": "Bi 78%, Gd 19%"}, {"frequency_cm-1": 105, "symmetry": "Ag", "allowed_in": "Raman", "gruneisen_parameter": 1.3, "slope_cm-1_per_GPa": 2.1, "kinetic_energy_and_motion": "Bi 76%, Gd 23%"}, {"frequency_cm-1": 146, "symmetry": "Ag", "allowed_in": "Raman", "gruneisen_parameter": 0.7, "slope_cm-1_per_GPa": 1.5, "kinetic_energy_and_motion": "Gd 76%, Bi 23%"}, {"frequency_cm-1": 167, "symmetry": "Eg", "allowed_in": "Raman", "gruneisen_parameter": 0.7, "slope_cm-1_per_GPa": 1.7, "kinetic_energy_and_motion": "Gd 77%, Bi 19%"}, {"frequency_cm-1": 181, "symmetry": "Au", "allowed_in": "infrared", "gruneisen_parameter": 0.07, "slope_cm-1_per_GPa": 0.2, "kinetic_energy_and_motion": "Gd 59%, Bi 38%"}, {"frequency_cm-1": 204, "symmetry": "Ag", "allowed_in": "Raman", "gruneisen_parameter": 1.84, "slope_cm-1_per_GPa": 5.7, "kinetic_energy_and_motion": "O 100%; stretches Bi–O"}, {"frequency_cm-1": 223, "symmetry": "Eu", "allowed_in": "infrared", "gruneisen_parameter": 0.81, "slope_cm-1_per_GPa": 2.8, "kinetic_energy_and_motion": "O 81%, Gd 18%; stretches Bi–O and Gd–O"}, {"frequency_cm-1": 239, "symmetry": "Au", "allowed_in": "infrared", "gruneisen_parameter": 2.61, "slope_cm-1_per_GPa": 9.5, "kinetic_energy_and_motion": "O 94%; stretches Bi–O and Gd–O"}, {"frequency_cm-1": 261, "symmetry": "Eg", "allowed_in": "Raman", "gruneisen_parameter": 1.14, "slope_cm-1_per_GPa": 4.5, "kinetic_energy_and_motion": "O 96%"}, {"frequency_cm-1": 312, "symmetry": "Eu", "allowed_in": "infrared", "gruneisen_parameter": 0.74, "slope_cm-1_per_GPa": 3.5, "kinetic_energy_and_motion": "O 99%"}, {"frequency_cm-1": 316, "symmetry": "Eg", "allowed_in": "Raman", "gruneisen_parameter": 0.81, "slope_cm-1_per_GPa": 3.9, "kinetic_energy_and_motion": "O 98%; stretches Gd–O and Bi–O"}, {"frequency_cm-1": 318, "symmetry": "Au", "allowed_in": "infrared", "gruneisen_parameter": 0.58, "slope_cm-1_per_GPa": 2.8, "kinetic_energy_and_motion": "O 91%"}, {"frequency_cm-1": 408, "symmetry": "Ag", "allowed_in": "Raman", "gruneisen_parameter": 0.88, "slope_cm-1_per_GPa": 5.5, "kinetic_energy_and_motion": "O 100%; stretches Gd–O"}, {"frequency_cm-1": 416, "symmetry": "Eu", "allowed_in": "infrared", "gruneisen_parameter": 0.09, "slope_cm-1_per_GPa": 0.5, "kinetic_energy_and_motion": "O 98%; stretches Gd–O and Bi–O"}, {"frequency_cm-1": 437, "symmetry": "Eg", "allowed_in": "Raman", "gruneisen_parameter": 0.41, "slope_cm-1_per_GPa": 2.7, "kinetic_energy_and_motion": "O 99%; stretches Bi–O and Gd–O"}, {"frequency_cm-1": 551, "symmetry": "Ag", "allowed_in": "Raman", "gruneisen_parameter": 0.05, "slope_cm-1_per_GPa": 0.4, "kinetic_energy_and_motion": "O 99%; stretches Bi–O and Gd–O"}, {"frequency_cm-1": 567, "symmetry": "Au", "allowed_in": "infrared", "gruneisen_parameter": 0.16, "slope_cm-1_per_GPa": 1.4, "kinetic_energy_and_motion": "O 99%; stretches Gd–O and Bi–O"}], "bulk_modulus_GPa": 66, "percent_change_of_axes_for_1_percent_of_volume": {"a": 0.15, "c": 0.69}}, "ground_state": {"method": "r²SCAN", "program": "dft", "energy_above_hull_meV_per_atom": 81, "magnetic_order": "antiferromagnetic"}, "notes_on_the_results": {"notes": ["A separate calculation of its harmonic spectrum, by frozen waves, found no imaginary mode at its own wavevectors.", "The remaining notes are on the crystal's structure and ground state.", "Without spin–orbit coupling, a wide gap in r²SCAN of an oxide of Bi is typically within about 10% of the measured edge of absorption."]}, "run_times": {"this_property": ["r²SCAN relaxation in a fixed cell, 5 runs (10 atoms, 6×6×6 k-mesh, spin-polarised): from 17 s (3 steps) to 35 s (6 steps) on 16 vCPUs (AMD EPYC), summing to 2.4 min.", "r²SCAN finite-difference Γ-point phonons with their ground state, 3 runs (10 atoms, 4×4×4 k-mesh, spin-polarised): 2.8 to 3.3 min each on 16 vCPUs (Intel Xeon), summing to 9.4 min.", "Together these used 3.1 vCPU-hours."]}}